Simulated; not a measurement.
{"formula": "TaCoB", "space_group": "Pnma", "property": "relaxed structure and formation energy", "method": {"name": "r²SCAN", "program": "dft", "known_error": "On magnetic metals in our tests, it missed measured formation enthalpies by 0.08 eV per atom and volumes by 2% on average. Its competing phases and elements may have used any of our builds. Put on one zero, their energies agreed within 0.13 meV per atom in nine of ten, but about one magnetic run in fifty ended in another state."}, "notes": ["A learned potential took the relaxation's first steps, and DFT finished it. No distortion of lower symmetry was looked for, except any that an order of spins or orbitals brings, so the crystal may be unstable against one.", "The values with spin–orbit coupling rest on a further run, with no atom moved and the spins started along c. All the others leave it out.", "The hull is built from a list of measured and predicted phases of these elements, in the same method. Most of those were relaxed by a learned potential and then loosely by DFT, which in a few left the potential's cell as it was.", "In our tests the cohesive energies of 22 transition metals missed by 0.4 eV per atom on average, and a compound carries its elements' errors in proportion.", "The states at the Fermi level are averaged over about 0.1 eV.", "The formation energy is relative to bcc Ta, ferromagnetic fcc Co (lower in r²SCAN than its usual form) and α-rhombohedral B.", "r²SCAN puts the magnetic metals Cr, Fe and Co too low in energy beside many of their compounds, so one that has been made can seem unstable, most of all where that element is among its competing phases. In our tests, the formation energies of CoSb, Co₂P, Zr₂Co, HfCo₂, FeGe, FeSi and Cr₃Si lay about 0.1 to 0.2 eV per atom above measured ones, but those of Pt's alloys with Cr or Fe (CrPt₃, FePt, FePt₃ and Fe₃Pt) lay about as far below."], "caution": "Some of these results are doubtful; see the notes after them.", "structure": {"cell": {"a": 5.777, "b": 3.321, "c": 6.728}, "sites": [["Ta", "4c", 0.0248, 0.25, 0.182], ["Co", "4c", 0.1437, 0.25, 0.5601], ["B", "4c", 0.2721, 0.25, 0.8794]], "relaxed_in": "r²SCAN", "before_relaxation": {"source": "a calculated one from the Open Quantum Materials Database", "space_group": "Pnma", "cell": {"a": 5.825, "b": 3.328, "c": 6.77}, "sites": [["Ta", "4c", 0.0251, 0.25, 0.1818], ["Co", "4c", 0.1441, 0.25, 0.5601], ["B", "4c", 0.2707, 0.25, 0.8789]]}}, "values": {"formation_energy_eV_per_atom": -0.573, "energy_above_hull_meV_per_atom": 41, "cohesive_energy_eV_per_atom": 6.86, "band_gap_eV": 0.0, "states_at_fermi_level_per_eV_per_atom": 0.64, "unenhanced_sommerfeld_coefficient_mJ_per_K2_per_mol_of_atoms": 1.51, "density_g_per_cm3": 12.9, "volume_Å3_per_atom": 10.76, "magnetic_order": "ferromagnetic", "kind_of_order_is_decided_in_this_method": false, "net_moment_μB_per_formula_unit": 0.41, "formation_energy_with_spin_orbit_eV_per_atom": -0.576, "band_gap_with_spin_orbit_eV": 0.0, "dimensions_of_bonding": 3, "is_polar": false, "nearest_neighbours_Å": {"Co–B": 2.11, "Ta–B": 2.42}, "neighbours": {"Ta": "5 B (2 at 2.42, 2 at 2.43 and 1 at 2.49 Å), 6 Co at 2.59 to 2.74 Å and 4 Ta (2 at 2.97 and 2 at 3.03 Å) [1 more B at 3.29 Å]", "Co": "4 B (2 at 2.11, 1 at 2.18 and 1 at 2.27 Å), 2 Co at 2.48 Å and 6 Ta at 2.59 to 2.74 Å [CoB₄ tetrahedron, angles 98 to 118°]", "B": "4 Co (2 at 2.11, 1 at 2.18 and 1 at 2.27 Å) and 5 Ta (2 at 2.42, 2 at 2.43 and 1 at 2.49 Å)"}, "lowest_mixture_of_other_formulas": [{"formula": "TaB", "space_group": "Cmcm", "share_of_atoms": 0.667, "formation_energy_eV_per_atom": -0.884, "structure_is_from": "the Materials Project"}, {"formula": "Co", "share_of_atoms": 0.333}], "energy_above_that_mixture_meV_per_atom": 17}, "notes_on_the_results": {"notes": ["The crystal lies 41 meV per atom above another structure of this formula, one built by analogy with a form of TaFeB, in space group P-62m. That structure has a formation energy of −0.614 eV per atom and 10.9 Å³ per atom, and is listed with 9 atoms in its primitive cell. On its own mesh of k-points, that structure's gap is zero in r²SCAN.", "Another structure of this formula, one from the Materials Project in space group Pmmn, lies 32 meV per atom below the crystal.", "The magnetic order is undecided, since the lowest states are too close to rank with confidence. DFT often gives a metal weak moments that the real one lacks, so this one's may not be real.", "Its states at the Fermi level have no value with spin–orbit coupling, since the ground state and the further runs with it and without it don't all have the same net moment, which may or may not be the coupling's doing."]}, "run_times": {"relaxation_and_ground_state": ["The learned potential PET-OMat, first guess at the structure, which DFT may not use (12 atoms): 9 s on 4 vCPUs (Intel Xeon).", "r²SCAN single point, 3 runs (12 atoms): from 15 s (360 k-points, light settings) to 34 s (660 k-points) on 4 vCPUs (Intel Xeon), summing to 70 s.", "r²SCAN single point, 14 runs (spin-polarised): from 7 s (12 atoms, 360 k-points, light settings) to 3.6 min (24 atoms, 180 k-points, light settings) on 16 vCPUs (Intel Xeon), summing to 11 min.", "r²SCAN relaxation, 4 runs (12 atoms): from 14 s (320 k-points, 5 steps) to 68 s (660 k-points, spin-polarised, 5 steps) on 16 vCPUs (Intel Xeon), summing to 2.1 min.", "r²SCAN single point, 5 runs (24 atoms, spin-polarised, light settings): from 66 s (180 k-points) to 5.0 min (200 k-points) on 16 vCPUs (Intel Xeon), summing to 17 min.", "r²SCAN single point with band energies (12 atoms, 660 k-points, bands at 292 k-points, spin-polarised): 26 s on 16 vCPUs (Intel Xeon).", "r²SCAN single point with density of states, 2 runs (12 atoms, 180 k-points, 1,440-point k-mesh for the density of states, spin-polarised): 18 to 21 s each on 16 vCPUs (Intel Xeon).", "r²SCAN+SOC single point with density of states (12 atoms, 180 k-points, 1,440-point k-mesh for the density of states): 66 s on 16 vCPUs (Intel Xeon).", "Together these used 8.7 vCPU-hours."]}}